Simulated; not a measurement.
{"formula": "Li2BaSrH6", "space_group": "Fm-3m", "property": "spin–orbit splittings at the band edges", "method": {"name": "r²SCAN with spin–orbit coupling", "program": "dft", "known_error": "In our tests on 11 semiconductors with no atom heavier than tellurium, r²SCAN's split-off energies were typically 5% under the measured ones (in Carrier and Wei, arXiv:cond-mat/0403409), while its gaps are usually too narrow, and its spin splittings have had only one test against measurement (Sakano et al., arXiv:1205.3005)."}, "notes": ["The bands, and so the gap, were made self-consistent with spin–orbit coupling, with no atom moved.", "The crystal has an inversion, which with time reversal keeps every level twofold, so no band's spins are split.", "The remaining notes are on the crystal's structure and ground state.", "The gap in r²SCAN is typically 20 to 30% too narrow, by our tests."], "values": {"r²SCAN_gap_without_the_coupling_eV": 2.7, "r²SCAN_gap_with_the_coupling_eV": 2.7, "valence_top_at": "X", "conduction_bottom_at": "X", "valence_spin_splitting_meV": 0, "valence_spin_splitting_coefficient_α_eV_Å": 0, "conduction_spin_splitting_meV": 0, "conduction_spin_splitting_coefficient_α_eV_Å": 0}, "structure": {"cell": {"a": 7.808}, "sites": [["Li", "8c", 0.25, 0.25, 0.25], ["Ba", "4a", 0, 0, 0], ["Sr", "4b", 0.5, 0.5, 0.5], ["H", "24d", 0, 0.25, 0.25]], "relaxed_in": "r²SCAN", "starting_structure": "a calculated one, made by putting other elements into a structure from the Materials Project or the Crystallography Open Database and relaxing it with the learned potential PET-OMat"}, "ground_state": {"method": "r²SCAN", "program": "dft", "energy_above_hull_meV_per_atom": 8, "magnetic_order": "none"}, "notes_on_the_results": {"notes": ["Without the coupling, neither edge is a threefold level that lies clear of the other bands, so no split-off energy is given."]}, "run_times": {"this_property": ["r²SCAN+SOC single point with band energies (10 atoms, 4×4×4 k-mesh, with a search for the band edges over many further k-points): 7 s on 16 vCPUs (Intel Xeon)."]}}